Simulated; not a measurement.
{"formula": "Ta4AlB10", "space_group": "P6/mmm", "property": "plasma frequency and Fermi velocity", "method": {"name": "r²SCAN", "program": "The DFT code and BoltzTraP2 26.3.1", "known_error": "In our tests on 28 metals, its plasma frequencies missed the measured ones by 13% in the median and were mostly too high, most of all in the magnets Fe and FeSn, at 1.7 and 2.6 times the measured."}, "notes": ["BoltzTraP2 interpolated the bands from 364 irreducible k-points. The sums over the Fermi surface are at 300 K, without spin–orbit coupling. The plasma frequency is Drude's, unscreened. All electrons are taken to have one mean free path λ, which isn't calculated. Correlations that make electrons heavier are left out."], "structure": {"cell": {"a": 3.053, "c": 16.772}, "sites": [["Ta", "2e", 0, 0, 0.2043], ["Ta", "2e", 0, 0, 0.4015], ["Al", "1a", 0, 0, 0], ["B", "2d", "1/3", "2/3", 0.5], ["B", "4h", "1/3", "2/3", 0.0966], ["B", "4h", "1/3", "2/3", 0.3013]], "relaxed_in": "r²SCAN", "starting_structure": "a calculated one, made by putting other elements into a structure from the Materials Project or the Crystallography Open Database and relaxing it with the learned potential PET-OMat"}, "values": {"plasma_frequency_eV": 6.08, "rms_fermi_velocity_1e5_m_per_s": 7.72, "resistivity_times_mean_free_path_1e-16_ohm_m2": 10.8, "lowest_plasma_frequency_eV": 5.02, "highest_plasma_frequency_eV": 6.55, "resistivity_times_mean_free_path_along_best_axis_1e-16_ohm_m2": 9.17, "resistivity_times_mean_free_path_along_worst_axis_1e-16_ohm_m2": 16.9}, "ground_state": {"method": "r²SCAN", "program": "dft", "energy_above_hull_meV_per_atom": 93, "magnetic_order": "none"}, "notes_on_the_results": {"notes": ["The plasma frequency is 6.55 eV in the ab plane and 5.02 along c, with a root mean square of 6.08. On their own k-mesh, these sums have 0.21 states per eV and atom at the Fermi level.", "The resistivity times λ is 9.17 × 10⁻¹⁶ Ω m² in the ab plane and 16.9 along c, with a harmonic mean of 10.8."]}, "run_times": {"this_property": ["r²SCAN single point with band energies (15 atoms, 507 k-points, bands at 54 k-points): 12 s on 4 vCPUs (AMD EPYC).", "r²SCAN single point with band energies, 4 runs (15 atoms, 507 k-points): from 9 s (bands at 144 k-points) to 14 s (bands at 320 k-points) on 16 vCPUs (AMD EPYC), summing to 44 s.", "BoltzTraP2, band interpolation and Boltzmann transport, 3 runs (15 atoms, 7 bands): from 13 s (54 irreducible k-points) to 15 s (364 irreducible k-points) on 4 vCPUs (AMD EPYC), summing to 43 s.", "Together these used 15 vCPU-minutes."]}}